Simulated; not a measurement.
{"material": "AlN with Zn on 16.7% of the cation sites and Ti on 16.7% of the cation sites, stress-free", "series": ["AlN with 8 X on cation sites and 8 Ti on cation sites, in a cell of 48 formula units, stress-free: the element X changes", "AlN with n Zn on cation sites and n Ti on cation sites, in a cell of 48 formula units, stress-free: the number n changes", "AlN with 8 Zn on cation sites and 8 X on cation sites, in a cell of 48 formula units, stress-free: the element X changes"], "method": "Plane-wave PAW DFT in our DFT code, with static nuclei, in a neutral periodic cell of 48 formula units, Al32Zn8Ti8N48. Structures were searched with the learned potential PET-MAD, which also proposed the steps, and relaxed on r²SCAN+rVV10's forces at the k-point (¼, ¼, ¼). Values in r²SCAN, PBEsol and LDA are each relaxed again in that functional, on its own lattice, and HSE06's are single points on the r²SCAN+rVV10 structures. Energies, gaps and charges are taken on four k-points that include Γ, after a search for lower electronic states, which also tries spin in the main method, and in the others if the gap is narrow. A gap is between the last filled and the first empty level there, a defect's included. The smooth cutoff is centred at 570 eV, or 510 eV in HSE06. The cell's size and c/a are free, and it keeps its hexagonal shape. The cations are in one fixed quasi-random arrangement. Coordinations are Hoppe's effective ones, with their weighted bond lengths. The dopants' and vacancies' sites aren't searched again in the reversed state, so it can differ in energy. Uniform reversal is a climbing elastic band on which the columns of atoms along c are held in step. The atoms are otherwise free. A barrier is its top over the starting state. That top wasn't tested for a second unstable direction, so a lower way may lie beside it. The polarisation is half the charge that a reversal moves along c, by Berry phases. Those phases, and the images' and the reversed state's energies, are at (¼, ¼, ¼). The steepest slope is the field along c at which the band's own path would run downhill throughout. Nothing is relaxed in a field, so it only estimates the intrinsic coercive field. Real films switch by nuclei and moving walls, at lower fields. The free path holds no atoms, and its barrier depends on the cell's size. It was searched with PET-MAD, on which its way between the saddles rests. The other methods have only the saddle that is highest in the main one.", "known_errors": ["The checks against measurements give mean differences, for r²SCAN+rVV10 unless another method is named. Our marks were set beforehand. A value's is in brackets, and changes between compositions or stresses have to be within 50% of their size, with 80% going the right way.", "The polarisation, against the remanent one of AlScN, AlBN, AlYN, AlGdN, GaScN and ZnMgO films: 7% off on 15 values (mark 10%); the changes are 37% off; 6 of 6 go the right way. This met our marks.", "The steepest slope of a uniform reversal's energy against its polarisation, in stress-free cells, against alloy films' coercive fields: 4.0 times as large on 9 values (mark 50%). This missed our marks. In clamped AlScN it's 6 times. Films switch by nuclei and moving walls.", "That slope's relative changes, against those of coercive fields: the changes are 39% off; 12 of 14 go the right way. This met our marks.", "Barriers have no measured values. Other dopants weren't checked, nor the effects of vacancies.", "VASP's r²SCAN+rVV10 differs by 1% on 6 barriers (of 228 meV per formula unit on average).", "In undoped crystals, on 24 barriers (of 409 meV per formula unit on average), the differences from the RPA are 3% for r²SCAN+rVV10, 4% for r²SCAN, 8% for PBEsol, 4% for LDA and 2% for HSE06.", "The free path is searched twice, the second time harder, and the lower sound one is kept. ", "Our DFT code warns that the Berry phases' mesh is coarse, but 2×2×4 k-points changed 7 polarisations by 0.2% at most.", "Another quasi-random arrangement of the dopants changed 12 uniform barriers by 4% on average, and 19 meV per formula unit at most."], "starting_state": {"r²SCAN+rVV10": {"a_A": 3.164, "c_A": 5.029, "c_over_a": 1.59, "mean_u": 0.3833, "least_and_most_buckling_of_a_column_A": [0.46, 0.67], "volume_per_cation_site_A3": 21.79, "by_element": {"Al": {"coordination": 3.9, "bond_A": 1.89, "bader_charge_e": 2.5}, "Zn": {"coordination": 3.9, "bond_A": 2.023, "bader_charge_e": 1.11}, "Ti": {"coordination": 3.9, "bond_A": 1.92, "bader_charge_e": 2.04}, "N": {"coordination": 3.9, "bond_A": 1.911, "bader_charge_e": -2.19}}}, "gap_eV": {"r²SCAN+rVV10": 1.57, "HSE06": 2.49}}, "uniform_reversal": {"by the layered hexagonal structure": {"motion": "Each buckled layer flattens, and buckles the other way.", "barrier_meV_per_formula_unit": {"r²SCAN+rVV10": 153.7, "r²SCAN": 164.4, "PBEsol": 124.2, "LDA": 119.3, "HSE06": 155.8}, "polarisation_uC_per_cm2": {"r²SCAN+rVV10": 128.8, "r²SCAN": 128.6, "PBEsol": 128.0, "LDA": 129.8}, "steepest_slope_as_a_field_there_and_back_MV_per_cm": {"r²SCAN+rVV10": [21.0, 20.4], "r²SCAN": [22.1, 21.5], "PBEsol": [17.6, 17.2], "LDA": [17.3, 17.0]}, "reversed_state's_energy_meV_per_formula_unit": {"r²SCAN+rVV10": -2.4, "r²SCAN": -2.2, "PBEsol": -2.3, "LDA": -2.5}, "r²SCAN+rVV10": {"anions'_mean_travel_against_the_cations_A": 1.173, "effective_charge_of_an_anion_over_that_travel_e": -2.99, "images": {"charge_switched_uC_per_cm2": [0.0, 7.7, 19.9, 38.1, 64.2, 99.4, 126.7, 150.8, 188.0, 216.3, 236.1, 249.3, 257.6], "energy_meV_per_formula_unit": [0.0, 11.9, 45.7, 93.7, 137.3, 153.6, 151.2, 151.4, 137.5, 95.3, 45.8, 10.1, -2.4], "largest_force_left_eV_per_A": 0.06}}, "top": {"r²SCAN+rVV10": {"a_A": 3.325, "c_A": 4.306, "c_over_a": 1.295, "mean_u": 0.4761, "least_and_most_buckling_of_a_column_A": [0.08, 0.12], "volume_per_cation_site_A3": 20.62, "by_element": {"Al": {"coordination": 4.3, "bond_A": 1.937, "bader_charge_e": 2.52}, "Zn": {"coordination": 4.4, "bond_A": 2.051, "bader_charge_e": 1.15}, "Ti": {"coordination": 4.4, "bond_A": 1.969, "bader_charge_e": 2.06}, "N": {"coordination": 4.3, "bond_A": 1.957, "bader_charge_e": -2.21}}}, "gap_eV": {"r²SCAN+rVV10": 0.45, "HSE06": 1.35}}}}, "lowest_free_path_found": {"search": "PET-MAD relaxed 10 paths, towards 1 reversed state. The one that was kept, by its r²SCAN+rVV10 top, began as the route by the layered hexagonal structure, taken by single columns. It has 17 high summits in PET-MAD, of which r²SCAN+rVV10 refined 1.", "barrier_meV_per_formula_unit": {"r²SCAN+rVV10": 86.8, "r²SCAN": 83.6, "PBEsol": 81.8, "LDA": 84.9, "HSE06": 82.9}, "r²SCAN+rVV10": {"barrier_eV_per_cell": 4.17, "barrier_over_the_lowest_uniform_one": 0.56, "columns_at_the_top": {"under a fifth of the way": 6, "on their way": 2, "over four fifths of the way": 16}}, "top": {"r²SCAN+rVV10": {"a_A": 3.182, "c_A": 5.046, "c_over_a": 1.586, "mean_u": 0.5468, "least_and_most_buckling_of_a_column_A": [-0.66, 0.69], "volume_per_cation_site_A3": 22.13, "by_element": {"Al": {"coordination": 3.9, "bond_A": 1.887, "bader_charge_e": 2.5}, "Zn": {"coordination": 3.8, "bond_A": 2.013, "bader_charge_e": 1.1}, "Ti": {"coordination": 3.9, "bond_A": 1.924, "bader_charge_e": 2.04}, "N": {"coordination": 3.8, "bond_A": 1.909, "bader_charge_e": -2.19}}}, "gap_eV": {"r²SCAN+rVV10": 1.08, "HSE06": 2.03}}}, "changes": {"from": "AlN, stress-free", "the barrier to uniform reversal by the layered hexagonal structure, in meV per formula unit": {"r²SCAN+rVV10": -72.5, "r²SCAN": -70.4, "PBEsol": -70.3, "LDA": -74.8, "HSE06": -67.8, "methods_agree_on_the_sign": "yes"}, "the barrier on the lowest free path found, in meV per formula unit": {"r²SCAN+rVV10": -8.2, "r²SCAN": -7.8, "PBEsol": -10.7, "LDA": -11.1, "HSE06": -9.1, "methods_agree_on_the_sign": "yes"}, "the polarisation that reverses by the layered hexagonal structure, in μC/cm²": {"r²SCAN+rVV10": -6.2, "r²SCAN": -6.1, "PBEsol": -5.8, "LDA": -6.2, "methods_agree_on_the_sign": "yes"}}, "r²SCAN+rVV10_structure_at_the_top_by_the_layered_hexagonal_structure": {"cell_A": [[9.976, 0.0, 0.0], [0.0, 11.519, 0.0], [0.0, 0.0, 8.613]], "fractional_positions": {"Al": "0.9982 0.0039 0.9783; 0.1643 0.2487 0.9767; 0.0018 0.1652 0.2282; 0.9930 0.0014 0.4758; 0.1665 0.2475 0.4782; 0.0001 0.1662 0.7255; 0.1627 0.4133 0.7216; 0.9962 0.6697 0.2293; 0.1681 0.9234 0.2297; 0.9970 0.4994 0.4803; 0.9908 0.6677 0.7242; 0.1647 0.9224 0.7242; 0.3330 0.1667 0.2279; 0.5006 0.4110 0.2228; 0.5010 0.2486 0.4866; 0.3337 0.5002 0.9693; 0.5038 0.7501 0.9618; 0.5003 0.9214 0.2215; 0.5081 0.7527 0.4914; 0.5031 0.9194 0.7341; 0.8344 0.2449 0.9703; 0.6643 0.1649 0.2290; 0.6678 0.9978 0.4711; 0.8322 0.2461 0.4835; 0.6688 0.1614 0.7252; 0.8341 0.4130 0.7271; 0.6651 0.4974 0.9638; 0.8332 0.9227 0.2197; 0.6670 0.4994 0.4904; 0.8290 0.7553 0.4752; 0.6732 0.6676 0.7341; 0.8317 0.9193 0.7350", "Zn": "0.1682 0.4123 0.2327; 0.3355 0.0007 0.9757; 0.3436 0.0050 0.4787; 0.3297 0.1597 0.7249; 0.5025 0.4143 0.7309; 0.3346 0.6719 0.7284; 0.6666 0.0002 0.9824; 0.8295 0.7552 0.9772", "Ti": "0.0032 0.4982 0.9740; 0.1656 0.7544 0.9701; 0.1633 0.7528 0.4822; 0.4976 0.2495 0.9637; 0.3382 0.6661 0.2207; 0.3355 0.4976 0.4880; 0.8312 0.4118 0.2265; 0.6696 0.6662 0.2188", "N": "0.0022 0.0021 0.2164; 0.1623 0.2439 0.2125; 0.9971 0.1672 0.4650; 0.1614 0.4185 0.4780; 0.9992 0.0021 0.7126; 0.1559 0.2530 0.7160; 0.9986 0.1673 0.9640; 0.1685 0.4179 0.9542; 0.9919 0.5058 0.2133; 0.1620 0.7512 0.2141; 0.9954 0.6634 0.4636; 0.1518 0.9111 0.4634; 0.9952 0.5015 0.7166; 0.1530 0.7535 0.7148; 0.0028 0.6631 0.9646; 0.1546 0.9142 0.9650; 0.3317 0.9994 0.2193; 0.5042 0.2492 0.2115; 0.3344 0.1824 0.4524; 0.5052 0.4169 0.4529; 0.3326 0.9862 0.7140; 0.5090 0.2448 0.7165; 0.3307 0.1766 0.9787; 0.4985 0.4221 0.9786; 0.3406 0.5027 0.2145; 0.5048 0.7493 0.2106; 0.3396 0.6697 0.4554; 0.5115 0.9077 0.4572; 0.3265 0.4982 0.7150; 0.5125 0.7512 0.7185; 0.3357 0.6673 0.9751; 0.5029 0.9073 0.9709; 0.6678 0.0030 0.2301; 0.8338 0.2464 0.2132; 0.6682 0.1694 0.4646; 0.8331 0.4148 0.4651; 0.6685 0.9997 0.7007; 0.8339 0.2499 0.7162; 0.6700 0.1727 0.9640; 0.8326 0.4126 0.9658; 0.6673 0.4949 0.2111; 0.8346 0.7528 0.2289; 0.6661 0.6616 0.4608; 0.8351 0.9173 0.4601; 0.6785 0.5034 0.7186; 0.8322 0.7518 0.7029; 0.6616 0.6590 0.9682; 0.8419 0.9219 0.9680"}}, "run_times": ["one route's r²SCAN+rVV10 relaxations and elastic bands in our DFT code, with starts and steps from PET-MAD (96 atoms): 517 s on 8 vCPUs (AMD EPYC).", "a search for paths with PET-MAD, and its r²SCAN+rVV10 saddles in our DFT code, 2 runs (96 atoms): 1,582 to 3,005 s each on 16 vCPUs (AMD EPYC).", "r²SCAN+rVV10 single points in our DFT code, with a search for lower electronic states and Bader charges (96 atoms): 315 s on 16 vCPUs (AMD EPYC).", "the phases, bands and saddle relaxed again in r²SCAN, in our DFT code, with steps from PET-MAD (96 atoms): 621 s on 8 vCPUs (Intel Xeon).", "r²SCAN single points in our DFT code, with a search for lower electronic states (96 atoms): 1,140 s on 16 vCPUs (Intel Xeon).", "the phases, bands and saddle relaxed again in PBEsol, in our DFT code, with steps from PET-MAD (96 atoms): 520 s on 8 vCPUs (Intel Xeon).", "PBEsol single points in our DFT code, with a search for lower electronic states (96 atoms): 552 s on 16 vCPUs (Intel Xeon).", "the phases, bands and saddle relaxed again in LDA, in our DFT code, with steps from PET-MAD (96 atoms): 311 s on 8 vCPUs (AMD EPYC).", "LDA single points in our DFT code, with a search for lower electronic states (96 atoms): 117 s on 16 vCPUs (AMD EPYC).", "HSE06 single points in our DFT code, with a search for lower electronic states (96 atoms): 3,422 s on 16 vCPUs (Intel Xeon).", "r²SCAN+rVV10 single points in our DFT code, with a search for lower electronic states and Berry phases (96 atoms): 302 s on 16 vCPUs (AMD EPYC).", "r²SCAN single points in our DFT code, with a search for lower electronic states and Berry phases (96 atoms): 885 s on 16 vCPUs (Intel Xeon).", "PBEsol single points in our DFT code, with a search for lower electronic states and Berry phases (96 atoms): 194 s on 16 vCPUs (AMD EPYC).", "LDA single points in our DFT code, with a search for lower electronic states and Berry phases (96 atoms): 128 s on 16 vCPUs (AMD EPYC)."]}